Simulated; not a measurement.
{"formula": "Cs2NaLi2I5", "space_group": "C2/m", "property": "spin–orbit splittings at the band edges", "method": {"name": "r²SCAN with spin–orbit coupling", "program": "dft", "known_error": "In our tests on 11 semiconductors with no atom heavier than tellurium, r²SCAN's split-off energies were typically 5% under the measured ones (in Carrier and Wei, arXiv:cond-mat/0403409), while its gaps are usually too narrow, and its spin splittings have had only one test against measurement (Sakano et al., arXiv:1205.3005)."}, "notes": ["The bands, and so the gap, were made self-consistent with spin–orbit coupling, with no atom moved.", "The crystal has an inversion, which with time reversal keeps every level twofold, so no band's spins are split.", "The remaining notes are on the crystal's structure and ground state.", "The gap of a halide in r²SCAN+rVV10 is typically 25 to 35% too narrow, by our tests.", "With spin–orbit coupling a gap in r²SCAN+rVV10 is usually too narrow, so it needn't be nearer the real one than the gap without."], "caution": "Some of these results are doubtful; see the notes after them.", "structure": {"cell": {"a": 16.602, "b": 4.737, "c": 11.039, "beta": 116.12}, "sites": [["Cs", "4i", 0.185, 0, 0.7231], ["Na", "2a", 0, 0, 0], ["Li", "4i", 0.4487, 0, 0.7031], ["I", "2d", 0, 0.5, 0.5], ["I", "4i", 0.1438, 0, 0.3174], ["I", "4i", 0.3929, 0, 0.0653]], "relaxed_in": "r²SCAN+rVV10", "starting_structure": "a calculated one, made by putting other elements into a structure from the Materials Project or the Crystallography Open Database and relaxing it with the learned potential PET-OMat"}, "values": {"r²SCAN_gap_without_the_coupling_eV": 4.68, "r²SCAN_gap_with_the_coupling_eV": 4.4, "valence_top_at": "Γ", "conduction_bottom_at": "Γ", "valence_spin_splitting_meV": 0, "valence_spin_splitting_coefficient_α_eV_Å": 0, "conduction_spin_splitting_meV": 0, "conduction_spin_splitting_coefficient_α_eV_Å": 0}, "ground_state": {"method": "r²SCAN+rVV10", "program": "dft", "energy_above_hull_meV_per_atom": 0, "magnetic_order": "none"}, "notes_on_the_results": {"notes": ["Without the coupling, the valence edge at Γ has three levels within 165 meV. With it, the second pair of levels there lies 127 meV lower than the first, and the third 328 meV lower. The closest fit to one threefold level has a split-off energy of 236 meV. That doesn't count as a value, since without the coupling another level lies only 116 meV beyond them, and may be among those pairs.", "Without the coupling, the conduction edge isn't a threefold level that lies clear of the other bands, so it gets no split-off energy."]}, "run_times": {"this_property": ["r²SCAN single point, 2 runs (10 atoms): 8 s (30 k-points) and 12 s (108 k-points) on 4 vCPUs.", "r²SCAN single point with band energies (10 atoms, 30 k-points, bands at 63 k-points): 7 s on 16 vCPUs (AMD EPYC).", "r²SCAN single point with band energies (10 atoms, 30 k-points, bands at 5 k-points): 9 s on 4 vCPUs (AMD EPYC).", "r²SCAN+SOC single point with band energies (10 atoms, 30 k-points, with a search for the band edges over many further k-points): 10 s on 16 vCPUs (AMD EPYC).", "Together these used 6.5 vCPU-minutes."]}}